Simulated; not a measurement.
{"formula": "InAlTe2", "space_group": "I4/mcm", "property": "refractive index and optical absorption", "method": {"name": "r²SCAN+rVV10 by independent particles, moved to HSE06's gap, without excitons, local fields, phonons or spin–orbit coupling", "program": "dft"}, "notes": ["Coordinates of k are in the reciprocal axes of the conventional cell."], "caution": "Some of these results are doubtful; see the notes after them.", "structure": {"cell": {"a": 8.495, "c": 6.717}, "sites": [["In", "4a", 0, 0, 0.25], ["Al", "4b", 0, 0.5, 0.25], ["Te", "8h", 0.1695, 0.6695, 0]], "relaxed_in": "r²SCAN+rVV10", "starting_structure": "a calculated one, made by putting other elements into a structure from the Materials Project or the Crystallography Open Database and relaxing it with the learned potential PET-OMat"}, "values": {"refractive_index_at_589_nm": null, "onset_of_direct_absorption_at_1_per_μm_eV": null}, "ground_state": {"method": "r²SCAN+rVV10", "program": "dft", "energy_above_hull_meV_per_atom": 0, "magnetic_order": "none"}, "notes_on_the_results": {"notes": ["The unshifted direct gap is under 0.15 eV. The dipoles grow as one over that gap, and a shift doesn't shrink them, so the absorption near the edge can be far too high. So none of the figures in these notes is given as a value.", "Optical spectrum by independent particles, in the DFT code with r²SCAN+rVV10, without excitons, local fields, phonons or spin–orbit coupling. Every transition is moved up by 0.16 eV, which makes the least direct gap 0.26 eV, as in HSE06. The band gap in HSE06 is 0.20 eV, and without phonons nothing is absorbed between the two.", "The transition across r²SCAN+rVV10's least direct gap, at the zone-boundary point k = (1, 0, 0), is forbidden or nearly so: its Kane energy 2|p|²/m is under 0.01 eV. The first one at that point whose mean Kane energy is 1 eV or more lies 1.96 eV higher.", "Averaged over polarisations, absorption reaches 1 per μm (10⁴ cm⁻¹) at 1.52 eV, which is 1.32 eV above the band gap of 0.20 eV, and 10 per μm at 2.08 eV. At 589 nm (2.10 eV) it is 11 per μm. Direct absorption that is under 1 per μm, but can still matter in a thick piece, begins at the least direct gap of 0.26 eV.", "Some polarisation reaches 1 per μm at 1.40 eV, and at 1.93 eV all of them do, a spread of 0.53 eV. By axis, it is first reached at 1.40 eV across c and 1.93 eV along c.", "Up to 7 eV, the mean ε₂ has a peak of 19 at 3.7 eV.", "With the ions held, the mean permittivity is 11.58 in the static limit, for a long-wave index of 3.40 and a birefringence of 0.130. At 589 nm the mean refractive index is 4.44 (4.28 across c and 4.73 along c), with a birefringence of 0.456. That photon's energy lies above the direct gap, so the index there is the real part of a complex one, and can change fast with the wavelength. The mean index rises by 0.2791 from 656 to 486 nm, for an Abbe number of 12.3, which doesn't count, since the crystal absorbs at or near those wavelengths.", "Sunlight (AM1.5G) offers 69.0 mA/cm² above the band gap of 0.20 eV, of which a film 500 nm thick on a mirror, with no reflection at its front, absorbs 33.4 by direct transitions. With only the radiative loss of a perfect absorber with that gap, the film's efficiency would be 0.5%.", "The shift exceeds the gap that it corrects, so the strength of the absorption near the edge is uncertain. If p, d or f levels of Te form a band edge, spin–orbit coupling mixes them, which can brighten a weak or forbidden transition, though not one that parity forbids, and can shrink the spread between polarisations.", "The remaining notes are on the crystal's structure and ground state.", "In r²SCAN+rVV10, a gap as narrow as this crystal's is often half the real one, or less."], "on_the_method": {"known_error": "Our tests don't cover a spectrum that fails its checks."}}, "run_times": {"this_property": ["HSE06 single point with band energies, 3 runs (8 atoms, 4×4×4 k-mesh): from 18 s (bands at 2 k-points) to 39 s (bands at 3 k-points) on 16 vCPUs, summing to 77 s.", "r²SCAN+rVV10 single point with independent-particle optics, 2 runs (8 atoms, 256 k-points): 21 s (1 k-point for the optics, 12 empty bands) and 3.6 min (43 empty bands) on 4 vCPUs (AMD EPYC).", "Together these used 36 vCPU-minutes."]}}